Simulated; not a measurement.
{"formula": "CrPt6Ga", "space_group": "P4/mmm", "property": "magnetic moments under pressure", "method": {"name": "r²SCAN, from cells of slightly less and more volume with the shape and atoms relaxed, at 0 K", "program": "dft", "known_error": "In our tests of r²SCAN on three strongly magnetic metals, the net moment's fall with pressure was within 12% of the measured one in two of them, but three times too small in YFe₂, and in 29 crystals whose d ln m/d ln V was 1 or more, another meta-GGA found no magnetic order in half, and typically differed by a factor of two in the rest."}, "notes": ["The values leave out spin–orbit coupling.", "The remaining notes are on the crystal's structure and ground state.", "r²SCAN puts the magnetic metals Cr, Fe and Co too low in energy beside many of their compounds, so one that has been made can seem unstable, most of all where that element is among its competing phases.", "r²SCAN can give a metal moments that are too large, or that the real one lacks, and can choose the wrong order."], "caution": "Some of these results are doubtful; see the notes after them.", "values": {"log_moment_slope_with_log_volume": 0.85, "hydrostatic_bulk_modulus_GPa": 238}, "structure": {"cell": {"a": 3.909, "c": 7.792}, "sites": [["Cr", "1a", 0, 0, 0], ["Pt", "1c", 0.5, 0.5, 0], ["Pt", "1d", 0.5, 0.5, 0.5], ["Pt", "4i", 0, 0.5, 0.2492], ["Ga", "1b", 0, 0, 0.5]], "relaxed_in": "r²SCAN", "starting_structure": "a calculated one from the Alexandria database"}, "ground_state": {"method": "r²SCAN", "program": "dft", "energy_above_hull_meV_per_atom": 20, "magnetic_order": "ferromagnetic"}, "notes_on_the_results": {"notes": ["With 2% less and more volume (steps of 0.02 in ln V), and the shape and atoms relaxed, in the same magnetic order, the pressure changes by +5.01 and −4.51 GPa, which is a bulk modulus of 238 GPa. Each 1% of volume changes a by 0.34% and c by 0.33%.", "The integral of the spin density's size, which is 0.48 μB per atom, changes by −1.70% when squeezed and by +1.72% when stretched, so d ln m/d ln V is 0.85. The net moment changes by −0.020 and +0.016 μB per formula unit.", "Its elastic constants didn't settle whether the structure is mechanically stable, and these results are for it with its symmetry kept."]}, "run_times": {"this_property": ["r²SCAN relaxation in a fixed cell, 5 runs (8 atoms, 810 k-points, spin-polarised): from 12 s (1 step) to 20 s (3 steps) on 16 vCPUs (AMD EPYC), summing to 81 s."]}}